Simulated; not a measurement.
{"formula": "Hg4AsI5", "space_group": "Cmce", "property": "refractive index and optical absorption", "method": {"name": "r²SCAN+rVV10 by independent particles, moved to HSE06's gap, without excitons, local fields, phonons or spin–orbit coupling", "program": "dft", "known_error": "In our tests on 54 crystals with direct gaps over 1.2 eV, it missed the refractive index measured below the gap by 3% on average, while Abbe numbers were about a quarter too high, and absorption near the edge was often only half the measured."}, "notes": ["Local fields would lower the index and the absorption most for light polarised perpendicular to its layers. In our tests on four layered semiconductors, that index less the one within the layers was 0.2 to 0.6 too high, so a large birefringence may be half the real one, and a small one many times too small or of the wrong sign. If p, d or f levels of Hg and I form a band edge, spin–orbit coupling mixes them, which can brighten a weak or forbidden transition, though not one that parity forbids, and can shrink the spread between polarisations.", "The onsets share the error of HSE06's gap. In our tests on 150 semiconductors to which it gave 1 to 4 eV, HSE06 missed the measured gap by 0.3 eV on average, and was up to about 1 eV too narrow in ionic ones.", "The remaining notes are on the crystal's structure and ground state.", "The gap of a halide in r²SCAN+rVV10 is typically 25 to 35% too narrow, by our tests.", "With spin–orbit coupling a gap in r²SCAN+rVV10 is usually too narrow, so it needn't be nearer the real one than the gap without."], "caution": "Some of these results are doubtful; see the notes after them.", "structure": {"cell": {"a": 11.957, "b": 12.147, "c": 19.919}, "sites": [["Hg", "8f", 0, 0.0565, 0.1704], ["Hg", "8f", 0, 0.2324, 0.3285], ["Hg", "16g", 0.1647, 0.1045, 0.6724], ["As", "8f", 0, 0.105, 0.7507], ["I", "8e", 0.25, 0.1427, 0.25], ["I", "8f", 0, 0.0715, 0.4192], ["I", "8f", 0, 0.2168, 0.0795], ["I", "16g", 0.178, 0.111, 0.9217]], "relaxed_in": "r²SCAN+rVV10", "starting_structure": "a calculated one from the Materials Project"}, "values": {"refractive_index_at_long_wavelengths": 2.57, "electronic_permittivity": 6.6, "refractive_index_at_589_nm": 2.9, "refractive_index_at_589_nm_by_polarisation": {"along a": 2.83, "along b": 2.86, "along c": 3.0}, "birefringence_at_long_wavelengths": 0.104, "birefringence_at_589_nm": 0.168, "abbe_number": null, "onset_of_direct_absorption_at_1_per_μm_eV": 2.33, "onset_above_band_gap_eV": 0.5, "onset_of_direct_absorption_at_10_per_μm_eV": 2.84, "direct_absorption_at_589_nm_per_μm": 0.23, "efficiency_of_an_ideal_solar_cell_0.5_μm_thick_by_direct_absorption_percent": 13.4}, "ground_state": {"method": "r²SCAN+rVV10", "program": "dft", "energy_above_hull_meV_per_atom": 0, "magnetic_order": "none"}, "notes_on_the_results": {"notes": ["Every transition is moved up by 0.47 eV, which makes the least direct gap 1.83 eV, as in HSE06. That is also its band gap.", "The transition across r²SCAN+rVV10's least direct gap, at Γ, is weak: its Kane energy 2|p|²/m is 0.02 eV, as a mean over polarisations (0.00 along a, 0.00 along b and 0.05 along c). The first transition at that point whose mean Kane energy is 1 eV or more lies 0.47 eV higher.", "Direct absorption that is under 1 per μm, but can still matter in a thick piece, begins at the least direct gap of 1.83 eV.", "Some polarisation reaches 1 per μm at 2.16 eV, and at 2.48 eV all of them do, a spread of 0.32 eV. By axis, it is first reached at 2.48 eV along a, 2.46 eV along b and 2.16 eV along c.", "Up to 9 eV, the mean ε₂, smoothed by 0.1 eV, has peaks of 9.6 at 3.8 eV and 6.7 at 6.3 eV.", "Light of 589 nm lies above the direct gap, so the index there is the real part of a complex one, which we haven't tested and which can change fast with the wavelength. The mean index rises by 0.4045 from 656 to 486 nm, for an Abbe number of 4.7, which doesn't count, since the crystal absorbs at or near those wavelengths.", "Sunlight (AM1.5G) offers 18.9 mA/cm² above the band gap of 1.83 eV, of which a film 500 nm thick on a mirror, with no reflection at its front, absorbs 9.7. With only the radiative loss of a perfect absorber with that gap, a film's efficiency would be 13.4%.", "Spin–orbit coupling, which is left out, narrows the least direct gap by 0.20 eV, and may move the onsets by as much. The absorption at 589 nm could then be much stronger.", "The remaining notes are on the crystal's structure and ground state.", "The ground state's band edges weren't searched for again with spin–orbit coupling, so its gap with that may be too wide."]}, "run_times": {"this_property": ["HSE06 single point (40 atoms, 4 k-points): 25 s on 32 vCPUs (Intel Xeon).", "r²SCAN+rVV10 single point with independent-particle optics (40 atoms, 16 k-points, 603 bands, k·p interpolation between the k-points): 6.0 min on 16 vCPUs (Intel Xeon).", "r²SCAN+rVV10 single point with independent-particle optics (40 atoms, 16 k-points, 1 k-point for the optics, 67 empty bands): 79 s on 16 vCPUs (Intel Xeon).", "Together these used 2.2 vCPU-hours."]}}